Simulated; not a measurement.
{"step": "NH3* → NH2* + H*", "covered_by": "CO*, 8 in the cell, or 7.1 a nm²", "face": "Mo(110)", "about": "Part of a network of reactions for the thermal atomic layer deposition of Mo on itself. The slab was cut from the crystal at rev-vdW-DF2's lattice (a = 3.149 Å), and is 6.7 Å thick, with its lowest 50% of atoms held. In rev-vdW-DF2's tests of this slab with Cl, CO and an adatom, a finer k-mesh than the energies' moved an energy of adsorption by up to 0.03 eV (1.5%), a wider cell (where the site was the same) by 0.02 eV (0.8%), and more held layers by 0.02 eV (0.9%), where the percentages are of those energies' mean size. ", "method": "Plane-wave PAW DFT in our DFT code. rev-vdW-DF2 made the structures and vibrations, from starts that learned potentials proposed, and r²SCAN+rVV10, optB88-vdW and RPBE are single points on those structures. optB88-vdW is close kin to rev-vdW-DF2, so their agreement shows little. RPBE has no dispersion, so it binds large fragments too weakly, to the slab and to each other. A star marks what is adsorbed. Energies are electronic, with no zero-point energy unless they say so. PET-MAD ran with D3 dispersion. The slab is Mo64, with its lowest 32 atoms held, in a cell of 1.12 nm² by 22.5 Å, with a dipole correction. Its k-mesh is 2×2 shifted for structures and 3×3 for energies, which are extrapolated from a Gaussian smearing of 0.2 eV. Each energy had a search for lower electronic states. rev-vdW-DF2's also tested for a magnet, and the other methods have spin only where it found one. In a bond or a structure the slab's atoms are marked (s) and the layer's (l), and z is from the slab's highest atom under the layer alone. Atoms count as bonded within 1.22 times the sum of their covalent radii plus 0.1 Å, and hollows of different stacking aren't told apart. Wavenumbers are with the slab held still, so by the reduced mass the stretch of a bond to one of its atoms is too low, by up to about half where that atom is much the lighter. The layer is held still too, so the stretch of a heavy atom's bond to one of its light atoms can be several times too low. The layer's copies are spectators, and whatever the equation names is added to them. Every structure has that same count, which stay whole on the slab but are arranged anew, and its energy is taken against the layer alone, as its own search arranged it, which needn't be the lowest way. What is added can squeeze the spectators into the rest of a small cell, which can cost more than on a wide face at this coverage. Only a metal atom that is added, bare or in a complex, may bond to spectators, and not if one of its ligands is their like. Any other bond to one counts as another species, and so as another step. Whether such a layer would form, or last at a process's temperature, isn't tested here. Each reactant and product is at its lowest found, in a cell of its own with the whole layer.", "the_layer_alone_in_rev-vdW-DF2": {"copies_by_their_bonds": {"C to 3 Mo": 8}}, "search": "The learned potential PET-MAD began 18 scans and 40 guesses with the bonds half made, tried tops in 112 further arrangements of the spectators, and refined the lowest. DFT tried 2 of its lowest paths, and a lower one may exist. Moves between sites, of the spectators too, are taken to be faster than the step.", "known_errors": ["Against 15 barriers of small molecules on Ru, Rh, Ir and NiAl, derived from measurements (three are those of functionals that match molecular beams, one of them RPBE), the mean absolute error was 0.41 eV (46% of the mean size) in rev-vdW-DF2, 0.50 (55%) in r²SCAN+rVV10, 0.35 (39%) in optB88-vdW and 0.16 (18%) in RPBE. On average rev-vdW-DF2 put the 7 from the gas 0.56 eV (77%) too low, the 5 splittings on the surface 0.29 eV (31%) too low and the 3 recombinations 0.28 eV (22%) too high. In rev-vdW-DF2, 29 differences between them of over 0.2 eV (0.87 on average) were 58% off, and 86% had the right sign. So rev-vdW-DF2 missed our pass mark (0.2 eV and 25%, with differences under 50% off and 85% right in sign). RPBE met it. Trends between faces are barely tested. No measured case had a halogen, a precursor or a large ligand, or was on Mo or a silicide.", "That check is of clean faces. Among spectators only two values were checked, water's binding among O on Ru and CO's barrier to burning among O on Rh (with 0.44 of a layer, against the measured 0.5), and the mean absolute error was 0.18 eV (20% of the mean size) in rev-vdW-DF2, 0.33 (37%) in r²SCAN+rVV10, 0.18 (21%) in optB88-vdW and 0.27 (30%) in RPBE. These are too few for a pass.", "A lower arrangement may exist. A fragment that is no step's reactant has seldom had such a start.", "Of 161 random states and tops on covered faces, a search twice as long from another seed found one lower by over 0.1 eV for 29 (18%), by 1.12 eV at most, and only a higher one for 25. It found one for 1 of the 2 that had none.", "In 14 random cases with no spin in the narrower cells, VASP's r²SCAN+rVV10 gave the saddles' heights over their two ends within 0.008 eV of this program's on average (1.0% of their mean size), and 0.04 eV at worst."], "outcome": "The top is a saddle that was converged on DFT's forces, with a negative curvature along its mode. DFT relaxations from its two sides gave the structures before and after it. Those could stop at 0.05 eV/Å, so either may be a shelf and no true minimum.", "top_above_the_reactants_eV": {"covered": {"rev-vdW-DF2": 1.06, "r²SCAN+rVV10": 1.07, "optB88-vdW": 1.16, "RPBE": 1.25, "range": "0.19 eV, 17% of their mean size (0.10 eV without RPBE)"}, "clean": {"rev-vdW-DF2": 0.76, "r²SCAN+rVV10": 0.78, "optB88-vdW": 0.82, "RPBE": 0.92}}, "top_above_the_free_molecule_eV": {"covered": {"rev-vdW-DF2": -0.37, "r²SCAN+rVV10": -0.54, "optB88-vdW": -0.38, "RPBE": 0.47, "range": "1.01 eV, 230% of their mean size (0.17 eV without RPBE)", "signs": "differ, but only by RPBE's"}, "clean": {"rev-vdW-DF2": -0.35, "r²SCAN+rVV10": -0.44, "optB88-vdW": -0.3, "RPBE": 0.26}}, "top_above_the_products_eV": {"covered": {"rev-vdW-DF2": 1.4, "r²SCAN+rVV10": 1.46, "optB88-vdW": 1.54, "RPBE": 1.57, "range": "0.17 eV, 11% of their mean size (0.14 eV without RPBE)"}, "clean": {"rev-vdW-DF2": 1.59, "r²SCAN+rVV10": 1.68, "optB88-vdW": 1.64, "RPBE": 1.57}}, "reaction_energy_eV": {"covered": {"rev-vdW-DF2": -0.34, "r²SCAN+rVV10": -0.4, "optB88-vdW": -0.38, "RPBE": -0.32, "range": "0.08 eV, 22% of their mean size (0.06 eV without RPBE)", "signs": "agree"}, "clean": {"rev-vdW-DF2": -0.83, "r²SCAN+rVV10": -0.9, "optB88-vdW": -0.82, "RPBE": -0.65}}, "rise_of_the_top_from_the_clean_face_eV": {"rev-vdW-DF2": -0.02, "r²SCAN+rVV10": -0.11, "optB88-vdW": -0.08, "RPBE": 0.21, "range": "0.32 eV, 305% of their mean size (0.09 eV without RPBE)", "signs": "differ, but only by RPBE's"}, "rates": {"about": "By transition-state theory, at kT/h over the highest in free energy of the top and the two sides, with no tunnelling, diffusion or count of equivalent paths. Where two fragments meet, a constant is per site, and is to be multiplied by both coverages. The adsorbate's atoms vibrate harmonically on a rigid slab, with imaginary modes and those under 50 cm⁻¹ raised to that, which understates the entropy of what is loosely bound. They leave out the layer's own vibrations and the entropy of its arrangements.", "°C": [200, 300, 400], "forward": {"rev-vdW-DF2_zero_point_change_to_the_top_eV": -0.18, "rev-vdW-DF2_prefactor_over_the_top_at_300_°C_per_s": "1.9e+12", "log10_rate_constant_per_s": {"rev-vdW-DF2": [2.8, 4.5, 5.7], "r²SCAN+rVV10": [2.8, 4.5, 5.7], "optB88-vdW": [1.8, 3.6, 5.0], "RPBE": [0.8, 2.8, 4.3], "range": [2.0, 1.7, 1.4], "range_without_RPBE": [1.0, 0.9, 0.7]}}, "backward": {"rev-vdW-DF2_zero_point_change_to_the_top_eV": -0.04, "rev-vdW-DF2_prefactor_over_the_top_at_300_°C_per_s": "1.3e+13", "log10_rate_constant_per_s": {"rev-vdW-DF2": [-1.5, 1.1, 2.9], "r²SCAN+rVV10": [-2.1, 0.6, 2.5], "optB88-vdW": [-3.0, -0.1, 1.9], "RPBE": [-3.3, -0.4, 1.7], "range": [1.8, 1.5, 1.2], "range_without_RPBE": [1.5, 1.2, 1.0]}}, "from_the_gas": {"about": "Of an ideal gas that is trapped at every collision, and then either leaves or takes this step, on 15 sites a nm². It assumes a free way to where the path begins, which may be a ready hole in the layer, so the real chance may be orders of magnitude lower.", "collisions_per_site_and_s_at_10_Pa": [20000.0, 18000.0, 16000.0], "log10_chance_per_collision_if_the_way_in_is_free": {"rev-vdW-DF2": [0.0, -0.1, -0.4], "r²SCAN+rVV10": [0.0, 0.0, 0.0], "optB88-vdW": [0.0, -0.1, -0.3], "RPBE": [-7.8, -7.0, -6.4], "range": [7.8, 7.0, 6.4], "range_without_RPBE": [0.0, 0.1, 0.4]}}}, "in_rev-vdW-DF2": {"apart": {"NH3*": "N to 1 Mo", "H*": "H to 3 Mo", "NH2*": "N to 2 Mo"}, "along_the_path": {"before": {"eV_against_the_top_on_the_structures_mesh": -0.89, "parting_N1–H3_Å": 1.02, "bonded": "N to 1 Mo"}, "top": {"eV_against_the_top_on_the_structures_mesh": 0.0, "parting_N1–H3_Å": 1.36, "bonded": "N to 2 Mo; H to 1 Mo"}, "after": {"eV_against_the_top_on_the_structures_mesh": -1.27, "parting_N1–H3_Å": 2.36, "bonded": "N to 2 Mo; H to 3 Mo"}}, "at_the_top": {"bonds_to_the_slab_Å": {"N1–Mo(s)": [2.26, 2.29], "H3–Mo(s)": [1.91]}, "own_bonds_Å": {"N1–H2": 1.03, "N1–H4": 1.03}, "bader_charge_e": -0.2, "bader_charges_e": {"N1": -1.11, "H2": 0.41, "H3": 0.08, "H4": 0.42}, "work_function_eV": {"the_layer_alone": 6.35, "with_it": 5.73}, "wavenumbers_cm-1": "1304i 193 257 440 481 646 877 1038 1457 1577 3285 3360", "to_the_nearest_spectators_Å": ["H4–O(l) 2.29", "H2–O(l) 2.54", "H3–C(l) 2.72"], "structure_Å": "N1 0.00 0.00 1.78; H2 0.18 0.82 2.37; H3 1.06 -0.80 1.49; H4 -0.37 -0.75 2.39; Mo(s) -1.44 0.19 0.05; Mo(s) 1.21 0.17 -0.15; O(l) -1.08 -2.91 2.19; O(l) 1.03 3.21 2.17; C(l) 2.88 -2.81 1.75"}}, "doubts": ["The barrier to getting through the layer from the gas has no estimate here, and may be what limits this step."], "run_times": ["a search for a fragment's layers with the learned potential PET-MAD (104 atoms): 2,762 s on 16 vCPUs (AMD EPYC).", "anneals by molecular dynamics, and relaxations with a learned potential, and not DFT (80 atoms): 121 s on one shared H100.", "relaxations with a learned potential, and not DFT (80 atoms): 1 s on one shared H100.", "rev-vdW-DF2 relaxation of a slab in our DFT code, 5 runs (80 atoms): 62 to 118 s each on 16 vCPUs (AMD EPYC).", "rev-vdW-DF2 single point on a slab in our DFT code, with a search for lower electronic states, 3 runs (80 to 84 atoms): 67 to 334 s each on 16 vCPUs (AMD EPYC, Intel Xeon).", "a search for a fragment's poses with the learned potential PET-MAD (68 atoms): 48 s on 16 vCPUs (AMD EPYC).", "a search for a step's saddles with the learned potential PET-MAD, 2 runs (68 to 84 atoms): 505 to 1,369 s each on 16 vCPUs (AMD EPYC, Intel Xeon).", "a search for a fragment's poses among spectators with the learned potential PET-MAD (84 atoms): 324 s on 16 vCPUs (AMD EPYC).", "rev-vdW-DF2 search for a saddle and its ends in our DFT code, with the learned potential PET-MAD choosing the steps (84 atoms): 2,567 s on 16 vCPUs (Intel Xeon).", "r²SCAN+rVV10 single point on a slab in our DFT code, with a search for lower electronic states, 2 runs (80 to 84 atoms): 118 to 179 s each on 16 vCPUs (AMD EPYC, Intel Xeon).", "optB88-vdW single point on a slab in our DFT code, with a search for lower electronic states, 2 runs (80 to 84 atoms): 43 to 65 s each on 16 vCPUs (AMD EPYC).", "RPBE single point on a slab in our DFT code, with a search for lower electronic states, 2 runs (80 to 84 atoms): 37 to 97 s each on 16 vCPUs (AMD EPYC, Intel Xeon).", "rev-vdW-DF2 force constants of an adsorbate by finite differences in our DFT code (84 atoms): 735 s on 16 vCPUs (Intel Xeon)."]}